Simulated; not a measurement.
{"formula": "RbAg3ZrSe4", "space_group": "P-43m", "property": "band gap", "method": {"name": "HSE06, without phonons or spin–orbit coupling, but for the values that name the coupling", "program": "dft", "known_error": "In our tests on nine compounds of Cu with an early transition metal, HSE06 was usually too wide, by 0.3 eV on average, and in two such oxides of Ag it was within 0.25."}, "values": {"band_gap_eV": 2.11, "gap_type": "indirect", "valence_top_at": "R", "conduction_bottom_at": "Γ", "least_direct_gap_eV": 2.85, "least_direct_gap_at": "Γ", "band_gap_with_spin_orbit_eV": 2.09}, "structure": {"cell": {"a": 6.521}, "sites": [["Rb", "1a", 0, 0, 0], ["Ag", "3c", 0, 0.5, 0.5], ["Zr", "1b", 0.5, 0.5, 0.5], ["Se", "4e", 0.2769, 0.2769, 0.2769]], "relaxed_in": "r²SCAN+rVV10", "starting_structure": "a calculated one from the Open Quantum Materials Database"}, "ground_state": {"method": "r²SCAN+rVV10", "program": "dft", "energy_above_hull_meV_per_atom": 103, "band_gap_eV": 1.44, "magnetic_order": "none"}, "notes_on_the_results": {"notes": ["The gap with spin–orbit coupling is HSE06's, less the 0.02 eV that the coupling takes from the gap in r²SCAN on this structure."]}, "run_times": {"this_property": ["HSE06 single point with band energies (9 atoms, 54 k-points, bands at 2 k-points): 25 s on 16 vCPUs (Intel Xeon).", "r²SCAN single point, 2 runs (9 atoms): 5 s (32 k-points) and 17 s (128 k-points) on 4 vCPUs.", "r²SCAN single point with band energies, 2 runs (9 atoms, 32 k-points): 12 s (bands at 4 k-points) and 17 s (bands at 19 k-points) on 4 vCPUs (Intel Xeon).", "r²SCAN+SOC single point with band energies (9 atoms, 32 k-points, with a search for the band edges over many further k-points): 39 s on 16 vCPUs (Intel Xeon).", "Together these used 20 vCPU-minutes.", "Of these, the runs added for a study of the band edges with spin–orbit coupling (methods run: r²SCAN, r²SCAN+SOC) used 14 vCPU-minutes.", "A calculation may also rest on runs that weren't added for it."]}}